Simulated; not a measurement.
{"formula": "CdPb2O2At2", "space_group": "C2/m", "property": "refractive index and optical absorption", "method": {"name": "r²SCAN+rVV10 by independent particles, moved to HSE06's gap, without excitons, local fields, phonons or spin–orbit coupling", "program": "dft", "known_error": "In our tests on 54 crystals with direct gaps over 1.2 eV, it missed the refractive index measured below the gap by 3% on average, while Abbe numbers were about a quarter too high, and absorption near the edge was often only half the measured."}, "notes": ["Local fields would lower the index and the absorption most for light polarised perpendicular to its layers. In our tests on four layered semiconductors, that index less the one within the layers was 0.2 to 0.6 too high, so a large birefringence may be half the real one, and a small one many times too small or of the wrong sign. If p, d or f levels of Pb and At form a band edge, spin–orbit coupling mixes them, which can brighten a weak or forbidden transition, though not one that parity forbids, and can shrink the spread between polarisations.", "The onsets share the error of HSE06's gap. In our tests on ten halides of Tl or Pb, HSE06 without spin–orbit coupling missed the measured gap by 0.3 eV on average, either way.", "In our tests on five halides of Tl or Pb, HSE06's gap with the coupling was 0.4 to 1.0 eV narrower than the measured one.", "Coordinates of k are in the reciprocal axes of the conventional cell.", "The remaining notes are on the crystal's structure and ground state.", "Nearly all the compounds of At from which the hull is built are copies of like elements' compounds, so a missing competing phase is likelier than usual.", "Spin–orbit coupling, left out unless a result names it, is strong in At. In our r²SCAN tests it raised four astatides' formation energies by 0.2 eV per At atom, lowered KAtF₄'s by as much, and narrowed the astatides' gaps by up to 0.9 eV.", "The gap of an oxide of Zn, Cd, In or tetravalent Sn in r²SCAN+rVV10 is often half the real one.", "With spin–orbit coupling a gap in r²SCAN+rVV10 is usually too narrow, so it needn't be nearer the real one than the gap without."], "caution": "Some of these results are doubtful; see the notes after them.", "values": {"refractive_index_at_long_wavelengths": 2.56, "electronic_permittivity": 6.54, "refractive_index_at_589_nm": 2.77, "refractive_index_at_589_nm_by_polarisation": {"at 43° from c": 2.63, "along b": 2.77, "at 11° from a": 2.9}, "birefringence_at_long_wavelengths": 0.191, "birefringence_at_589_nm": 0.273, "abbe_number": null, "onset_of_direct_absorption_at_1_per_μm_eV": 2.9, "onset_above_band_gap_eV": 0.33, "onset_of_direct_absorption_at_10_per_μm_eV": 3.36, "direct_absorption_at_589_nm_per_μm": 0, "efficiency_of_an_ideal_solar_cell_0.5_μm_thick_by_direct_absorption_percent": 5.6}, "structure": {"cell": {"a": 12.588, "b": 4.073, "c": 8.519, "beta": 121.94}, "sites": [["Cd", "2a", 0, 0, 0], ["Pb", "4i", 0.1967, 0, 0.795], ["O", "4i", 0.1909, 0, 0.0588], ["At", "4i", 0.4285, 0, 0.6766]], "relaxed_in": "r²SCAN+rVV10", "starting_structure": "a guess, made by putting other elements into another crystal's structure, with its cell estimated from like compounds, by learned potentials and a fit to DFT's volumes"}, "ground_state": {"method": "r²SCAN+rVV10", "program": "dft", "energy_above_hull_meV_per_atom": 2, "magnetic_order": "none"}, "notes_on_the_results": {"notes": ["Every transition is moved up by 0.39 eV, which makes the least direct gap 2.73 eV, as in HSE06. The band gap in HSE06 is 2.57 eV, and without phonons nothing is absorbed between the two.", "The transition across r²SCAN+rVV10's least direct gap, at a point near k = (1.03, 0, −0.28), is weak: its Kane energy 2|p|²/m is 0.16 eV, as a mean over polarisations. The first transition at that point whose mean Kane energy is 1 eV or more lies 0.37 eV higher.", "Some polarisation reaches 1 per μm at 2.83 eV, and at 3.14 eV all of them do, a spread of 0.31 eV. The first polarisation lies along b and the last nearly perpendicular to the ab plane, 90° apart.", "Up to 10 eV, the mean ε₂, smoothed by 0.1 eV, has peaks of 11 at 4.3 eV and 7.9 at 6.3 eV.", "The mean index rises by 0.2017 from 656 to 486 nm, for an Abbe number of 8.8, which doesn't count, since the crystal absorbs at or near those wavelengths.", "Sunlight (AM1.5G) offers 5.4 mA/cm² above the band gap of 2.57 eV, of which a film 500 nm thick on a mirror, with no reflection at its front, absorbs 2.7 by direct transitions. With only the radiative loss of a perfect absorber with that gap, a film's efficiency would be 5.6%.", "Spin–orbit coupling, which is left out, narrows the least direct gap by 0.87 eV, and may move the onsets by as much. The absorption at 589 nm could then be much stronger. A solar cell's efficiency could be far from this one."]}, "run_times": {"this_property": ["HSE06 single point with band energies (7 atoms, 72 k-points, bands at 6 k-points): 53 s on 16 vCPUs (Intel Xeon).", "r²SCAN+rVV10 single point with independent-particle optics, 2 runs (7 atoms, 108 k-points): 35 s (1 k-point for the optics, 14 empty bands) and 8.4 min (34 empty bands, k·p interpolation between the k-points) on 4 vCPUs (Intel Xeon).", "Together these used 50 vCPU-minutes."]}}